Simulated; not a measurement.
{"formula": "CaPdSb2", "space_group": "Cmcm", "property": "orbital make-up of the electronic states", "method": {"name": "r²SCAN+rVV10, with Löwdin's projections of the states", "program": "our DFT code", "known_error": "In our tests on 61 crystals, our DFT code and VASP agreed within 0.05 eV on a centre and 1 point on a share nine times in ten, but another choice of orbitals often changes a share by 10 to 60% of itself, and typically moves a centre by 0.1 eV, or by 0.3 for an early metal's d and 0.7 for a metal's p."}, "notes": ["Our DFT code projects the states on free atoms' orbitals, made orthogonal by Löwdin's method, and our own script averages over energy, so counts and shares are approximate.", "A shell's centre is the mean energy of the middle 80% of its filled states, over all its element's atoms, and its marks are the means around their 10% and 90% points. Its count includes its share of the bonds, so a formally empty shell has one too.", "Energies are from the Fermi level, and states are counted down to −12 eV, or −17 for Sb 5s and Sb 5p. A shell may have gaps between its marks, so its centre is a mean and needn't be a level. Weight in a distant band can pull a mark far out, and the centre too.", "Densities of states are of both spins, and are converged to about 5%, except beside narrow peaks and in dips. Those at the Fermi level are averaged over about 0.1 eV, so beside a steep edge they take in its tail.", "The rest of the states lies in shells that aren't named, such as most elements' outer s, or in no orbital, as between the atoms. Most metals' empty p shells aren't projected on, so their neighbours' counts and shares take in part of that weight.", "The empty d shell of Ca is projected on for the shares, and not for the counts.", "The d shell of Ca is wide enough to take in part of the neighbours' states, so its weight at the Fermi level can be too high.", "These states are calculated without spin–orbit coupling, which would split Sb 5p."], "caution": "The crystal's structure or ground state is in some doubt; see the notes after the results.", "values": {"filled_shells": {"Pd 4d": {"electrons_per_atom": 9.4, "centre_eV": -3.57, "lower_mark_eV": -5.0, "upper_mark_eV": -1.8}, "Sb 5s": {"electrons_per_atom": 1.7, "centre_eV": -9.64, "lower_mark_eV": -11.7, "upper_mark_eV": -3.4}, "Sb 5p": {"electrons_per_atom": 3.8, "centre_eV": -3.35, "lower_mark_eV": -6.4, "upper_mark_eV": -0.8}}, "states_at_the_fermi_level_per_eV_per_atom": 0.35, "mean_states_per_eV_per_atom_in_ranges_from_the_fermi_level": {"−1.5 to 0 eV": 0.45, "−0.3 to 0 eV": 0.36, "0 to 0.3 eV": 0.35, "0 to 1.5 eV": 0.36}, "shares_at_the_fermi_level_percent": {"Sb 5p": 54, "Pd 4d": 20, "Ca 3d": 13, "Sb 5s": 7, "the rest": 7}, "states_at_the_fermi_level_per_eV_per_atom_of_its_element": {"Ca 3d": 0.18, "Pd 4d": 0.27, "Sb 5s": 0.046, "Sb 5p": 0.37}}, "structure": {"cell": {"a": 4.337, "b": 18.544, "c": 4.992}, "sites": [["Ca", "4c", 0, 0.1035, 0.25], ["Pd", "4c", 0, 0.3236, 0.25], ["Sb", "4c", 0, 0.4631, 0.25], ["Sb", "4c", 0, 0.7399, 0.25]], "relaxed_in": "r²SCAN+rVV10", "starting_structure": "a guess, made by putting other elements into another crystal's structure, and relaxing or resizing it with learned potentials"}, "ground_state": {"method": "r²SCAN+rVV10", "program": "our DFT code", "energy_above_hull_meV_per_atom": 98, "magnetic_order": "none"}, "notes_on_the_results": {"notes": ["Within 1.5 eV of the Fermi level the density of states, per eV and atom and averaged over about 0.1 eV, is highest (0.61) at −1.20 eV. Within 1.5 eV of the Fermi level it is lowest (0.30) at +0.60 eV.", "The remaining notes are on the crystal's structure and ground state.", "Another structure of this formula, one from Alexandria in space group P4/nmm, lies 58 meV per atom below the crystal."]}, "run_times": {"this_property": ["Our DFT code, r²SCAN+rVV10 single point with density of states, 2 runs (8 atoms, 567 k-points, 3,328-point k-mesh for the density of states): 53 to 68 s each on 16 vCPUs (Intel Xeon).", "Of these, the runs added for the analysis of the shells (methods run: r²SCAN+rVV10) used 14 vCPU-minutes.", "Of these, the runs added for the analysis of the Fermi level (methods run: r²SCAN+rVV10) used 18 vCPU-minutes.", "A calculation may also rest on runs that weren't added for it."]}}